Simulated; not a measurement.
{"formula": "KNaAs3", "space_group": "Fmmm", "property": "orbital make-up of the electronic states", "method": {"name": "r²SCAN+rVV10, with Löwdin's projections of the states", "program": "our DFT code", "known_error": "In our tests on 61 crystals, our DFT code and VASP agreed within 0.05 eV on a centre and 1 point on a share nine times in ten, but another choice of orbitals often changes a share by 10 to 60% of itself, and typically moves a centre by 0.1 eV, or by 0.3 for an early metal's d and 0.7 for a metal's p."}, "notes": ["Our DFT code projects the states on free atoms' orbitals, made orthogonal by Löwdin's method, and our own script averages over energy, so counts and shares are approximate.", "A shell's centre is the mean energy of the middle 80% of its filled states, over all its element's atoms, and its marks are the means around their 10% and 90% points. Its count includes its share of the bonds, so a formally empty shell has one too.", "Energies are from the valence-band top, and states are counted down to −17 eV. A shell may have gaps between its marks, so its centre is a mean and needn't be a level. Weight in a distant band can pull a mark far out, and the centre too.", "The shares of the highest filled and the lowest empty state are means over any states that are degenerate with them. Those within 0.3 eV can differ, since a flatter band nearby can outweigh that state.", "The rest of the states lies in shells that aren't named, such as most elements' outer s, or in no orbital, as between the atoms. Most metals' empty p shells aren't projected on, so their neighbours' counts and shares take in part of that weight."], "caution": "The crystal's structure or ground state is in some doubt; see the notes after the results.", "structure": {"cell": {"a": 8.908, "b": 9.316, "c": 12.985}, "sites": [["K", "8h", 0, 0.2346, 0], ["Na", "8f", 0.25, 0.25, 0.25], ["As", "8i", 0, 0, 0.3112], ["As", "16n", 0.2299, 0, 0.408]], "relaxed_in": "r²SCAN+rVV10", "starting_structure": "a calculated one from the Open Quantum Materials Database"}, "values": {"filled_shells": {"K 3p": {"electrons_per_atom": 6.0, "centre_eV": -14.81, "lower_mark_eV": -14.9, "upper_mark_eV": -14.6}, "As 4s": {"electrons_per_atom": 1.7, "centre_eV": -10.99, "lower_mark_eV": -13.6, "upper_mark_eV": -5.7}, "As 4p": {"electrons_per_atom": 3.7, "centre_eV": -3.13, "lower_mark_eV": -7.9, "upper_mark_eV": -1.0}}, "shares_within_0.3_eV_of_the_valence_band_top_percent": {"As 4p": 95, "the rest": 5}, "shares_within_0.3_eV_of_the_conduction_band_bottom_percent": {"As 4p": 81, "As 4s": 8, "the rest": 11}, "shares_of_the_highest_filled_state_percent": {"As 4p": 97, "the rest": 3}, "shares_of_the_lowest_empty_state_percent": {"As 4p": 69, "As 4s": 14, "the rest": 17}}, "ground_state": {"method": "r²SCAN+rVV10", "program": "our DFT code", "energy_above_hull_meV_per_atom": 23, "magnetic_order": "none"}, "notes_on_the_results": {"notes": ["The highest energy at which K 3p holds most of the states is −14.70 eV, and the next band begins 0.75 eV above that.", "The remaining notes are on the crystal's structure and ground state.", "In r²SCAN+rVV10, a gap as narrow as this crystal's is often half the real one, or less."]}, "run_times": {"this_property": ["Our DFT code, r²SCAN+rVV10 single point with density of states (10 atoms, 5×5×5 k-mesh, 10×10×10 k-mesh for the density of states): 32 s on 16 vCPUs (Intel Xeon)."]}}